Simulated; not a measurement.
{"material": "amorphous Sn₁₅Te₈₅", "nominal_atomic_percent": {"Sn": 15.0, "Te": 85.0}, "how_its_cells_were_made": "A learned potential (a NEP) cooled 6 melts of about 100 atoms (starting temperature 1200 K) at 0.7 K/ps, under 0.3 GPa, and another, PET-MAD, annealed them. VASP, in r²SCAN+rVV10 without spin, then relaxed each glass's atoms and volume at 0 K. The melts were cooled under a load, which was chosen to bring six trial glasses near their measured densities. So fast a quench leaves more disorder than a real glass has, and the composition may really crystallise or unmix.", "cell": "Number 3 of 6. One cell's values scatter about the glass's.", "atoms_in_the_cell": {"Sn": 15, "Te": 85}, "structure": {"method": "A learned potential's quench, last relaxed in r²SCAN+rVV10 by our DFT code.", "cubic_cell_side_angstrom": 15.19, "positions_angstrom": {"Sn": [[6.89, 14.65, 5.25], [10.3, 10.9, 9.79], [3.08, 3.06, 14.3], [13.42, 4.68, 11.27], [9.67, 3.29, 9.71], [14.03, 12.53, 9.22], [13.79, 1.19, 7.52], [4.23, 2.51, 3.36], [12.84, 12.12, 13.19], [10.56, 3.16, 13.9], [8.33, 1.64, 1.85], [13.1, 5.07, 7.25], [3.85, 7.49, 9.11], [1.15, 5.68, 4.94], [4.46, 12.65, 6.87]], "Te": [[11.42, 6.16, 9.37], [8.69, 4.61, 6.17], [11.84, 2.24, 11.36], [4.78, 4.43, 11.48], [1.44, 5.78, 13.68], [10.5, 13.6, 3.84], [13.02, 14.9, 14.02], [3.79, 13.69, 11.33], [9.08, 6.57, 12.13], [8.8, 0.39, 10.02], [0.73, 14.81, 8.95], [2.79, 3.37, 5.87], [12.0, 7.43, 5.41], [5.47, 1.72, 0.63], [6.15, 13.19, 9.3], [6.23, 0.71, 8.57], [4.83, 5.24, 6.38], [14.96, 3.4, 13.48], [10.91, 10.97, 2.67], [3.58, 0.25, 7.06], [13.97, 3.93, 4.63], [8.65, 12.26, 7.65], [2.19, 11.75, 8.48], [7.96, 3.85, 12.38], [8.85, 9.87, 4.32], [8.01, 13.92, 2.57], [9.41, 7.06, 7.53], [12.5, 9.33, 12.22], [1.76, 5.71, 1.98], [10.67, 8.12, 1.14], [15.0, 3.42, 8.8], [5.65, 11.04, 3.52], [2.21, 5.47, 11.02], [8.3, 7.62, 2.73], [1.56, 2.51, 1.75], [6.87, 4.06, 8.2], [14.08, 6.28, 1.88], [4.12, 1.18, 11.83], [0.31, 12.18, 11.8], [8.46, 11.67, 12.06], [13.91, 14.23, 1.35], [13.64, 9.64, 8.57], [4.09, 14.79, 4.11], [10.04, 12.07, 14.44], [3.02, 12.13, 15.03], [2.36, 8.85, 2.57], [9.44, 0.52, 14.45], [5.4, 4.82, 0.1], [15.16, 15.18, 11.62], [14.43, 8.03, 4.04], [0.4, 13.38, 5.49], [7.14, 0.88, 12.83], [5.16, 12.21, 13.31], [0.95, 9.1, 6.84], [11.69, 13.37, 10.6], [11.19, 1.83, 2.79], [7.19, 9.6, 9.99], [9.37, 9.31, 14.11], [0.1, 9.26, 11.3], [4.85, 14.28, 1.34], [6.0, 7.13, 11.17], [2.86, 11.45, 3.49], [11.48, 5.83, 13.44], [12.21, 10.33, 6.18], [1.4, 14.91, 1.12], [13.47, 8.43, 14.8], [5.68, 9.53, 7.63], [12.94, 2.79, 0.42], [0.48, 6.49, 7.78], [13.93, 11.15, 0.64], [3.05, 9.96, 10.53], [5.92, 8.14, 0.54], [7.13, 2.3, 4.5], [1.75, 9.62, 14.83], [6.89, 7.75, 5.89], [3.17, 7.92, 5.28], [15.07, 1.15, 4.96], [8.8, 4.53, 1.05], [10.65, 4.53, 3.13], [11.2, 2.54, 7.08], [9.79, 14.81, 7.37], [4.82, 5.35, 2.78], [6.68, 10.75, 0.97], [13.0, 13.26, 6.41], [3.9, 8.27, 13.63]]}}, "density": {"method": "The volume that VASP's r²SCAN+rVV10 gave after the learned potential's quench.", "known_error": "It was about 4% under the measured density in 32 chalcogenide glasses and films.", "g_per_cm3": 5.98}, "thermal_conductivity": {"method": "Calculated by the harmonic theory of Allen and Feldman, in r²SCAN+rVV10 without spin, by our plane-wave PAW DFT code. That relaxed the cell's atoms again at its volume, to 0.003 eV/Å, and found its force constants by perturbation theory, at 300 eV and Γ. They were interpolated to 4×4×4 wavevectors. The long-ranged forces of the Born charges are left out in this cell, where the filled and empty levels at that k-point, which may be a defect's, lie within 0.5 eV, and the levels there are smeared by 0.05 eV. A mode's diffusivity sums its couplings to the others by the heat flux, and we gave that sum's delta function a Gaussian's standard deviation of 0.26 meV, which is four spacings of the lower half of the modes. The modes have Bose–Einstein statistics, and the structure is frozen at every temperature. Anharmonicity, the long free paths of sound waves, any electrons' heat and a film's interfaces are left out.", "known_error": "It usually reads low, and it failed its check on changes. For about 35 chalcogenide glasses and films at room temperature, it gave a median of about 0.75 of the measured value, and 0.6 to 1.15 for eight in ten. Most bulk selenides read about 0.7, as did Ge₂Sb₂Te₅, the best-measured film, while one laboratory's films and two Te-rich glasses mostly read high. It followed the changes among bulk Ge–Ga–Se glasses, but among like tellurides it did worse than assuming none. Other temperatures are unchecked, and many such glasses soften or crystallise below 600 K.", "cautions": ["Some of these results are doubtful; see the notes after them."], "at_300_k_w_per_m_k": 0.16, "along_x_y_and_z_at_300_k_w_per_m_k": [0.161, 0.176, 0.143], "by_temperature_w_per_m_k": {"100 K": 0.15, "150 K": 0.156, "200 K": 0.158, "250 K": 0.159, "300 K": 0.16, "400 K": 0.161, "500 K": 0.161, "600 K": 0.161}, "notes_on_the_results": {"cautions": ["In this cell, some interpolated modes away from Γ are imaginary, and are left out."]}}, "run_times": ["r²SCAN+rVV10 relaxation, perturbation theory and Allen–Feldman sums in our DFT code (100 atoms): 3,126 s on 16 vCPUs (AMD EPYC)."]}